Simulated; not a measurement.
{"formula": "La2Pt12Ga7", "space_group": "P-6", "property": "plasma frequency and Fermi velocity", "method": {"name": "r²SCAN", "program": "The DFT code and BoltzTraP2 26.3.1", "known_error": "In our tests on 28 metals, its plasma frequencies missed the measured ones by 13% in the median and were mostly too high, most of all in the magnets Fe and FeSn, at 1.7 and 2.6 times the measured."}, "notes": ["BoltzTraP2 interpolated the bands from 493 irreducible k-points. The sums over the Fermi surface are at 300 K, without spin–orbit coupling. The plasma frequency is Drude's, unscreened. All electrons are taken to have one mean free path λ, which isn't calculated. Correlations that make electrons heavier are left out."], "structure": {"cell": {"a": 10.017, "c": 4.122}, "sites": [["La", "1a", 0, 0, 0], ["La", "1d", "1/3", "2/3", 0.5], ["Pt", "3j", 0.1451, 0.3949, 0], ["Pt", "3j", 0.3836, 0.1911, 0], ["Pt", "3k", 0.0242, 0.7612, 0.5], ["Pt", "3k", 0.5602, 0.1329, 0.5], ["Ga", "1e", "2/3", "1/3", 0], ["Ga", "3j", 0.0408, 0.5778, 0], ["Ga", "3k", 0.2698, 0.0177, 0.5]], "relaxed_in": "r²SCAN", "starting_structure": "a calculated one from the Alexandria database"}, "values": {"plasma_frequency_eV": 2.54, "rms_fermi_velocity_1e5_m_per_s": 3.53, "resistivity_times_mean_free_path_1e-16_ohm_m2": 29.7, "lowest_plasma_frequency_eV": 2.07, "highest_plasma_frequency_eV": 3.29, "resistivity_times_mean_free_path_along_best_axis_1e-16_ohm_m2": 19.3, "resistivity_times_mean_free_path_along_worst_axis_1e-16_ohm_m2": 40.7}, "ground_state": {"method": "r²SCAN", "program": "dft", "energy_above_hull_meV_per_atom": 37, "magnetic_order": "none"}, "notes_on_the_results": {"notes": ["The plasma frequency is 2.07 eV in the ab plane and 3.29 along c, with a root mean square of 2.54. On their own k-mesh, these sums have 0.34 states per eV and atom at the Fermi level.", "The resistivity times λ is 40.7 × 10⁻¹⁶ Ω m² in the ab plane and 19.3 along c, with a harmonic mean of 29.7."]}, "run_times": {"this_property": ["r²SCAN single point with band energies, 7 runs (21 atoms, 160 k-points): from 35 s (bands at 30 k-points) to 3.2 min (bands at 493 k-points) on 16 vCPUs (Intel Xeon), summing to 14 min.", "BoltzTraP2, band interpolation and Boltzmann transport, 4 runs (21 atoms, 9 bands): from 4 s (30 irreducible k-points) to 5 s (81 irreducible k-points) on 4 vCPUs (Intel Xeon), summing to 17 s.", "Together these used 3.7 vCPU-hours."]}}